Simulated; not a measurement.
{"formula": "Hf5O2N5", "space_group": "Cm", "property": "relaxed structure and formation energy", "method": {"name": "r²SCAN", "program": "dft", "known_error": "On compounds other than oxides and halides in our tests, it missed measured formation enthalpies by 0.06 eV per atom and volumes by 1.6% on average. Its competing phases and elements may have used any of our builds. Put on one zero, their energies agreed within 0.13 meV per atom in nine of ten, but about one magnetic run in fifty ended in another state."}, "notes": ["A learned potential took the relaxation's first steps, and DFT finished it. No distortion of lower symmetry was looked for, except any that an order of spins or orbitals brings, so the crystal may be unstable against one.", "The values with spin–orbit coupling rest on a further run, with no atom moved. All the others leave it out.", "The hull is built from a list of measured and predicted phases of these elements, in the same method. Most of those were relaxed by a learned potential and then loosely by DFT, which in a few left the potential's cell as it was.", "In our tests the cohesive energies of 22 transition metals missed by 0.4 eV per atom on average, and a compound carries its elements' errors in proportion.", "The states at the Fermi level are averaged over about 0.1 eV.", "A label such as Hf1 counts that element's sites, in the structure's order.", "The formation energy is relative to hcp Hf, O₂ molecules and N₂ molecules.", "The relaxed crystal is itself among the listed phases, one from the Materials Project."], "values": {"formation_energy_eV_per_atom": -2.301, "energy_above_hull_meV_per_atom": 79, "cohesive_energy_eV_per_atom": 7.42, "band_gap_eV": 0.0, "states_at_fermi_level_per_eV_per_atom": 0.08, "unenhanced_sommerfeld_coefficient_mJ_per_K2_per_mol_of_atoms": 0.2, "density_g_per_cm3": 11.87, "volume_Å3_per_atom": 11.6, "magnetic_order": "none", "formation_energy_with_spin_orbit_eV_per_atom": -2.297, "band_gap_with_spin_orbit_eV": 0.0, "states_at_fermi_level_with_spin_orbit_per_eV_per_atom": 0.08, "dimensions_of_bonding": 3, "is_polar": true, "nearest_neighbours_Å": {"Hf–N": 2.05, "Hf–O": 2.17}, "neighbours": {"Hf1": "5 N (2 at 2.16, 2 at 2.19 and 1 at 2.20 Å) and 1 O at 2.17 Å [HfN₅O octahedron, angles 84 to 95°]", "Hf2": "3 N (1 at 2.05 and 2 at 2.15 Å) and 3 O (1 at 2.17 and 2 at 2.23 Å) [HfN₃O₃ octahedron, angles 78 to 98°]", "Hf3": "6 N at 2.10 to 2.28 Å [HfN₆ octahedron, angles 85 to 98°]", "Hf4": "5 N (2 at 2.15, 2 at 2.31 and 1 at 2.44 Å) and 2 O at 2.35 Å [1 more N at 3.07 Å]", "Hf5": "3 O (2 at 2.19 and 1 at 2.50 Å) and 5 N (4 at 2.28 and 1 at 2.77 Å)", "O1": "4 Hf (2 at 2.17 and 2 at 2.19 Å)", "O2": "5 Hf (2 at 2.23, 2 at 2.35 and 1 at 2.50 Å)", "N1": "4 Hf (1 at 2.05, 1 at 2.10 and 2 at 2.15 Å)", "N2, N3 and N5": "5 Hf at 2.15 to 2.44 Å", "N4": "5 Hf (2 at 2.16, 2 at 2.17 and 1 at 2.77 Å)"}, "shortest_distances_of_other_pairs_Å": {"Hf–Hf": 3.04}, "lowest_mixture_of_other_formulas": [{"formula": "Hf2ON2", "space_group": "P1", "share_of_atoms": 0.521, "formation_energy_eV_per_atom": -2.47, "structure_is_from": "the Materials Project"}, {"formula": "Hf7N8", "space_group": "P-1", "share_of_atoms": 0.312, "formation_energy_eV_per_atom": -1.907, "structure_is_from": "OQMD"}, {"formula": "Hf3O3N2", "space_group": "Cmc2_1", "share_of_atoms": 0.167, "formation_energy_eV_per_atom": -2.988, "structure_is_from": "our own calculations"}], "energy_above_that_mixture_meV_per_atom": 79}, "structure": {"cell": {"a": 10.33, "b": 3.063, "c": 9.148, "beta": 105.95}, "sites": [["Hf", "2a", 0, 0, 0], ["Hf", "2a", 0.1002, 0, 0.4252], ["Hf", "2a", 0.221, 0, 0.8384], ["Hf", "2a", 0.4163, 0, 0.6198], ["Hf", "2a", 0.8092, 0, 0.2166], ["O", "2a", 0.1573, 0, 0.2137], ["O", "2a", 0.7633, 0, 0.471], ["N", "2a", 0.0651, 0, 0.635], ["N", "2a", 0.3779, 0, 0.0693], ["N", "2a", 0.4484, 0, 0.3655], ["N", "2a", 0.6211, 0, 0.9348], ["N", "2a", 0.8515, 0, 0.7751]], "relaxed_in": "r²SCAN", "before_relaxation": {"source": "a calculated one from the Materials Project", "space_group": "Cm", "cell": {"a": 10.36, "b": 3.069, "c": 9.17, "beta": 105.82}, "sites": [["Hf", "2a", 0, 0, 0], ["Hf", "2a", 0.1017, 0, 0.4248], ["Hf", "2a", 0.2215, 0, 0.8386], ["Hf", "2a", 0.4186, 0, 0.6207], ["Hf", "2a", 0.8107, 0, 0.2181], ["O", "2a", 0.1579, 0, 0.2132], ["O", "2a", 0.766, 0, 0.4704], ["N", "2a", 0.0672, 0, 0.6349], ["N", "2a", 0.3783, 0, 0.0706], ["N", "2a", 0.4504, 0, 0.3655], ["N", "2a", 0.6206, 0, 0.9332], ["N", "2a", 0.8526, 0, 0.7747]]}}, "notes_on_the_results": {"notes": ["Through its 0 to 3 O and 3 to 6 N, each Hf shares faces with 0 to 2 Hf, edges with 6 to 10 Hf, and corners with 4 to 8 Hf.", "Another structure of this formula, one from the Materials Project in space group C2/m, lies 19 meV per atom below the crystal. That structure has a formation energy of −2.320 eV per atom and 11.6 Å³ per atom, and is listed with 12 atoms in its primitive cell. On its own mesh of k-points, that structure's gap is zero in r²SCAN.", "No lower state came from starting with parallel spins."]}, "run_times": {"relaxation_and_ground_state": ["The learned potential PET-MAD, first guess at the structure, which DFT may not use (12 atoms): 17 s on 4 vCPUs (AMD EPYC).", "r²SCAN single point, 2 runs (12 atoms): 24 s (225 k-points, light settings) and 31 s (80 k-points, spin-polarised) on 4 vCPUs (AMD EPYC).", "r²SCAN single point, 3 runs (12 atoms): from 13 s (225 k-points, spin-polarised, light settings) to 24 s (750 k-points) on 16 vCPUs (AMD EPYC), summing to 50 s.", "r²SCAN relaxation (12 atoms, 288 k-points, 6 steps): 23 s on 16 vCPUs (AMD EPYC).", "r²SCAN single point with band energies (12 atoms, 400 k-points, bands at 486 k-points): 38 s on 16 vCPUs (AMD EPYC).", "r²SCAN single point with density of states (12 atoms, 150 k-points, 1,200-point k-mesh for the density of states): 25 s on 16 vCPUs (AMD EPYC).", "r²SCAN+SOC single point with density of states (12 atoms, 150 k-points, 1,200-point k-mesh for the density of states): 72 s on 16 vCPUs (AMD EPYC).", "Together these used 60 vCPU-minutes."]}}